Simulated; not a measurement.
{"formula": "PbBrF", "space_group": "P4/nmm", "property": "the elastic constants, and the bulk, shear and Young's moduli", "method": {"name": "small strains, starting from the crystal as relaxed in LDA", "program": "our DFT code", "run_in": "LDA", "as_run": ["Our DFT code strained the relaxed crystal, in LDA."], "in_general": "The cell is strained slightly along each independent direction, its atoms are relaxed, and the elastic constants are read from the stresses, in the ground state's own method and magnetic order. The moduli are Hill's means for a dense polycrystal at 0 K. They say how a perfect crystal gives at first, and nothing of when it yields or breaks. Our DFT code, VASP or ABINIT gives the forces and stresses, and our own scripts fit the constants to them. Outside our DFT code they also relax the atoms, and they correct VASP's stress for its cutoff."}, "notes": ["Our DFT code strained the relaxed crystal, in LDA."], "structure": {"origin_choice": 2, "cell": {"a": 4.102, "c": 7.382}, "sites": [["Pb", "2c", 0.25, 0.25, 0.195], ["Br", "2c", 0.25, 0.25, 0.6463], ["F", "2a", 0.75, 0.25, 0]], "relaxed_in": "LDA", "starting_structure": "a measured one from the Crystallography Open Database"}, "values": {"bulk_modulus_in_GPa": 58, "shear_modulus_in_GPa": 22, "Young's_modulus_in_GPa": 58}, "notes_on_the_results": {"notes": ["Elastic constants in GPa (atoms relaxed under strains of about 1%, x along a and y in the plane of a and b): C₁₁ = 90.1, C₁₂ = 50.5, C₁₃ = 47.4, C₃₃ = 61.2, C₄₄ = 23.7, C₆₆ = 35.9.", "A polycrystal, by Hill's mean: bulk modulus 57.6 GPa, shear modulus 21.6 GPa, Young's modulus 57.6 GPa, Poisson's ratio 0.33."]}, "run_times": {"this_calculation": ["Our DFT code, LDA relaxation in a fixed cell for the elastic constants, 5 runs (6 atoms, 150 k-points): from 3 s (1 step) to 10 s (5 steps) on 4 vCPUs (AMD EPYC), summing to 34 s."]}}